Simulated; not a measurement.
{"formula": "HfMn2", "space_group": "P6_3/mmc", "property": "optical response and colour of a metal", "method": {"name": "r²SCAN", "program": "dft", "known_error": "In our tests on 21 metals, its reflectance near 633 nm missed the measured one by 4 percentage points in the median, but by 19 to 28 in copper, TiN and AuAl₂, and in an earlier test by 38 in VN."}, "notes": ["The spectrum is that of independent particles, without local fields or spin–orbit coupling. The free electrons' damping isn't calculated, but taken as 0.1 eV. The transitions between bands are smeared by 0.1 eV, and their lifetimes, which would smooth peaks and dips, are left out.", "A reflectance is a flat surface's at normal incidence, and the colour is that of its mirror reflection in daylight. They and ε are means over polarisations. The film is free-standing and has that mean ε, and the sunlight is AM1.5G. The sphere is far smaller than the wavelength, and a value for a range is a mean over photon energy.", "These are the figures of the magnetic order that is given, and can change much with that order. The plasma energy and colour can be far off if the moments are false. Its magnetic order, with its orbitals, has less symmetry than the structure, and so adds to any difference between polarisations. Domains, or warmth, would average that part out.", "The lowest plasmon is taken as the first energy at which ε₁ rises through zero with an ε₂ under 2, or under 5 if that zero is sharp. The strongest peak of energy loss can lie far higher.", "The remaining notes are on the crystal's structure and ground state.", "A non-collinear magnetic order, of which none was calculated, may be lower.", "r²SCAN can give a metal moments that are too large, or that the real one lacks, and can choose the wrong order.", "r²SCAN's large moments on Mn made several metals' volumes over 5% too large in our tests."], "caution": "The crystal's structure or ground state is in some doubt; see the notes after the results.", "values": {"unscreened_plasma_energy_of_free_electrons_eV": 1.98, "polarisation_of_plasmon_and_onset": "along c", "lowest_plasmon_eV": 7.92, "interband_onset_eV": null, "reflectance_percent": {"450 nm": 53, "550 nm": 56, "633 nm": 58, "650 nm": 59}, "permittivity_at_633_nm": {"ε1": -0.41, "ε2": 26}, "interband_ε2": {"0.5 eV": 40, "0.75 eV": 41, "1 eV": 41, "1.25 eV": 38, "1.5 eV": 33, "2 eV": 25, "3 eV": 15, "5 eV": 8.5}, "plasmonic_quality_−ε1/ε2_at_633_nm": 0.02, "colour_CIELAB": {"L*": 80, "a*": 0, "b*": 3, "C*": 3}, "sunlight_absorbed_by_an_opaque_piece_percent": 42, "daylight_through_a_10_nm_film_percent": 20, "width_of_hyperbolic_range_eV": null, "absorption_of_a_small_sphere_in_water_um2_per_um3": {"400 to 700 nm": 13, "700 to 1350 nm": 3.7}, "mean_interband_ε2_from_800_to_2500_nm": 39}, "structure": {"cell": {"a": 5.154, "c": 8.262}, "sites": [["Hf", "4f", "1/3", "2/3", 0.0681], ["Mn", "2a", 0, 0, 0], ["Mn", "6h", 0.8289, 0.6578, 0.25]], "relaxed_in": "r²SCAN", "starting_structure": "a measured one from the Crystallography Open Database"}, "ground_state": {"method": "r²SCAN", "program": "dft", "energy_above_hull_meV_per_atom": 0, "magnetic_order": "antiferromagnetic"}, "notes_on_the_results": {"notes": ["The free electrons' plasma energy is 1.98 eV (1.8 across c and 2.4 along c). The plasmon is given for light polarised along c, where the crystal conducts best. That polarisation's ε₁ first rises through zero at 0.38 eV, but with an ε₂ of 67 that is too damped to count as a plasmon. The lowest zero that is sharp, or has little loss, is the plasmon at 7.92 eV. By axis, the lowest plasmons are: none under 8 eV (a zero at 0.32 eV is too damped) across c and 7.92 eV (a zero at 0.38 eV is too damped) along c.", "For light polarised along c, the ε₂ of the transitions between bands is already over 1 at 0.3 eV, the lowest energy that is looked at, so no onset is given. A clear window, in which it stays under 1 just above the plasmon, is looked for only where the plasmon lies under 5 eV.", "At 633 nm, by axis, ε is −0.67 + 27i across c and 0.10 + 24i along c. Depending on the polarisation, it reflects 59% across c and 57% along c, a contrast of 2 points.", "The absorption of a small sphere of it in water has no strong, clear peak between 0.5 and 5 eV, but rises to 62 μm² per μm³ by 5 eV. The sphere's plasmon needs ε₁ near −3.5 and a small ε₂.", "From 1.40 eV to 1.66 eV, ε₁ is negative for one polarisation and positive for another, and that is the widest of several such stretches. But to count as hyperbolic it has to be larger in size than ε₂ in both, and no such range is 0.05 eV wide. Within that stretch it comes nearest at 1.56 eV, where ε is 8.6 + 35i across c and −1.4 + 29i along c.", "The order of its spins splits polarisations that the structure makes alike, so its contrast between polarisations and any hyperbolic range may owe something to that order, and aren't given as values.", "The remaining notes are on the crystal's structure and ground state.", "Its volume ends 7% larger than in the measured structure from which it began, which is beyond the usual error.", "In its magnetic order, a distortion strains the crystal by up to 1.3% and shifts atoms by up to 0.06 Å, which is averaged out in the structure that is given."]}, "run_times": {"this_property": ["r²SCAN single point with independent-particle optics (24 atoms, 224 k-points, 234 empty bands, spin-polarised): 4.6 h on 16 vCPUs (AMD EPYC)."]}}